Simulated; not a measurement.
{"formula": "Ca3RhGe3", "space_group": "Cmcm", "property": "orbital make-up of the electronic states", "method": {"name": "r²SCAN, with Löwdin's projections of the states", "program": "our DFT code", "known_error": "In our tests on 61 crystals, our DFT code and VASP agreed within 0.05 eV on a centre and 1 point on a share nine times in ten, but another choice of orbitals often changes a share by 10 to 60% of itself, and typically moves a centre by 0.1 eV, or by 0.3 for an early metal's d and 0.7 for a metal's p."}, "notes": ["Our DFT code projects the states on free atoms' orbitals, made orthogonal by Löwdin's method, and our own script averages over energy, so counts and shares are approximate.", "A shell's centre is the mean energy of the middle 80% of its filled states, over all its element's atoms, and its marks are the means around their 10% and 90% points. Its count includes its share of the bonds, so a formally empty shell has one too.", "Energies are from the Fermi level, and states are counted down to −12 eV, or −17 for Ge 4s and Ge 4p. A shell may have gaps between its marks, so its centre is a mean and needn't be a level. Weight in a distant band can pull a mark far out, and the centre too.", "Densities of states are of both spins, and are converged to about 5%, except beside narrow peaks and in dips. Those at the Fermi level are averaged over about 0.1 eV, so beside a steep edge they take in its tail.", "The rest of the states lies in shells that aren't named, such as most elements' outer s, or in no orbital, as between the atoms. Most metals' empty p shells aren't projected on, so their neighbours' counts and shares take in part of that weight.", "The empty d shell of Ca is projected on for the shares, and not for the counts.", "The d shell of Ca is wide enough to take in part of the neighbours' states, so its weight at the Fermi level can be too high."], "structure": {"cell": {"a": 4.218, "b": 10.738, "c": 13.581}, "sites": [["Ca", "4c", 0, 0.0029, 0.25], ["Ca", "8f", 0, 0.2812, 0.6014], ["Rh", "4a", 0, 0, 0], ["Ge", "4c", 0, 0.2931, 0.25], ["Ge", "8f", 0, 0.4329, 0.0907]], "relaxed_in": "r²SCAN", "starting_structure": "a calculated one from the Alexandria database"}, "values": {"filled_shells": {"Rh 4d": {"electrons_per_atom": 8.5, "centre_eV": -2.2, "lower_mark_eV": -3.8, "upper_mark_eV": -1.0}, "Ge 4s": {"electrons_per_atom": 1.5, "centre_eV": -8.42, "lower_mark_eV": -10.2, "upper_mark_eV": -4.4}, "Ge 4p": {"electrons_per_atom": 3.5, "centre_eV": -2.33, "lower_mark_eV": -5.5, "upper_mark_eV": -0.5}}, "states_at_the_fermi_level_per_eV_per_atom": 0.49, "mean_states_per_eV_per_atom_in_ranges_from_the_fermi_level": {"−1.5 to 0 eV": 0.61, "−0.3 to 0 eV": 0.51, "0 to 0.3 eV": 0.38, "0 to 1.5 eV": 0.41}, "shares_at_the_fermi_level_percent": {"Ge 4p": 42, "Rh 4d": 26, "Ca 3d": 24, "Ge 4s": 1, "the rest": 6}, "states_at_the_fermi_level_per_eV_per_atom_of_its_element": {"Ca 3d": 0.28, "Rh 4d": 0.88, "Ge 4s": 0.016, "Ge 4p": 0.48}}, "ground_state": {"method": "r²SCAN", "program": "our DFT code", "energy_above_hull_meV_per_atom": 61, "magnetic_order": "none"}, "notes_on_the_results": {"notes": ["Within 1.5 eV of the Fermi level the density of states, per eV and atom and averaged over about 0.1 eV, is highest (0.82) at −1.10 eV. Within 1.5 eV of the Fermi level it is lowest (0.27) at +0.55 eV."]}, "run_times": {"this_property": ["Our DFT code, r²SCAN single point with density of states, 2 runs (14 atoms, 243 k-points, 1,445-point k-mesh for the density of states): 52 to 56 s each on 16 vCPUs (AMD EPYC).", "Of these, the runs added for the analysis of the shells (methods run: r²SCAN) used 15 vCPU-minutes.", "Of these, the runs added for the analysis of the Fermi level (methods run: r²SCAN) used 14 vCPU-minutes.", "A calculation may also rest on runs that weren't added for it."]}}